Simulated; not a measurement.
{"formula": "TaCrPt14", "space_group": "P4/mmm", "property": "magnetic ground state among collinear orders", "method": {"name": "r²SCAN", "program": "dft", "known_error": "On metals of V to Ni other than oxides and halides in our tests, it told rightly whether a magnet has a net moment or is an antiferromagnet in 82 of 96, made strong magnets' net moments 14% too large on average, and gave moments to 13 of 22 that have no magnetic order. Its competing phases and elements may have used any of our builds. Put on one zero, their energies agreed within 0.13 meV per atom in nine of ten, but about one magnetic run in fifty ended in another state."}, "notes": ["The moments are spins alone, and a site's is that within a sphere whose radius is about 0.4 of its atom's shortest bond.", "The values with spin–orbit coupling rest on a further run, with no atom moved and the spins started along c. All the others leave it out.", "r²SCAN puts the magnetic metals Cr, Fe and Co too low in energy beside many of their compounds, so one that has been made can seem unstable, most of all where that element is among its competing phases.", "Plain r²SCAN's moments in the antiferromagnetic metals that we tested were about right where the measured ones are large, but 1 to 2 μB too high where those are about 2 μB or less. Plain r²SCAN also gives moments, small or large, to many metals that have no magnetic order."], "caution": "Some of these results are doubtful; see the notes after them.", "structure": {"cell": {"a": 5.559, "c": 7.899}, "sites": [["Ta", "1a", 0, 0, 0], ["Cr", "1c", 0.5, 0.5, 0], ["Pt", "1b", 0, 0, 0.5], ["Pt", "1d", 0.5, 0.5, 0.5], ["Pt", "2e", 0, 0.5, 0.5], ["Pt", "2f", 0, 0.5, 0], ["Pt", "8r", 0.2506, 0.2506, 0.2419]], "relaxed_in": "r²SCAN", "starting_structure": "a calculated one from the Alexandria database"}, "values": {"magnetic_order": "antiferromagnetic", "kind_of_order_is_decided_in_this_method": false, "net_moment_μB_per_formula_unit": 0.0, "site_moments_μB": {"Cr": [3.01, -3.01]}, "with_spin_orbit": {"sizes_of_spin_moments_μB": {"Cr": 3.03}}, "without_it_on_the_same_k_points": {"sizes_of_spin_moments_μB": {"Cr": 3.0}}, "list_of_orders": [{"order": "spins opposed in none of the Cr–Cr pairs at 5.56 Å and all at 7.90 Å", "energy_meV_per_magnetic_atom": -4.7}, {"order": "the ground state's order (spins opposed in all of the Cr–Cr pairs at 5.56 Å and all at 7.90 Å)", "energy_meV_per_magnetic_atom": -4.4}, {"order": "spins opposed in all of the Cr–Cr pairs at 5.56 Å and none at 7.90 Å", "energy_meV_per_magnetic_atom": -3.1}, {"order": "parallel spins", "energy_meV_per_magnetic_atom": 0}]}, "ground_state": {"method": "r²SCAN", "program": "dft", "energy_above_hull_meV_per_atom": 31}, "notes_on_the_results": {"notes": ["By their coarse meshes of k-points, the list's energies can be several meV off.", "The magnetic order is undecided, since the lowest states are too close to rank with confidence. One of them has a net moment of 2.9 μB per formula unit, and the values are for another. Spins are opposed in all of the Cr–Cr pairs at 5.56 Å and in none at 7.86 Å. The spins form alternating (111) layers, 3.5 Å apart.", "This is the lowest state found from six collinear starts. The list's distances and energies, per Cr, are from rougher runs with fewer k-points, on the structure relaxed from parallel spins. With the two compared states relaxed and with the full k-points, this state lies 0.8 meV per Cr below parallel spins. The order that is lowest in the list has no final run to set against this one, so the pattern of the opposed spins is in doubt. The list leaves out further states, from +0.6 up."]}}